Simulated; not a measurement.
{"formula": "C8H12N2O5", "space_group": "P-1", "property": "refractive index and optical absorption", "method": {"name": "r²SCAN+rVV10 by independent particles, moved to HSE06's gap, without excitons, local fields, phonons or spin–orbit coupling", "program": "dft", "known_error": "In our tests on three crystals of molecules or rare-gas atoms the refractive index was 6 to 9% too high, partly because their relaxed cells are denser than the measured ones."}, "notes": ["Local fields, which are strong in a molecule or a molecular ion, would lower the index most along its bonds, and can halve the birefringence, though they hardly changed a carbonate's.", "The onsets rest on HSE06's gap, which is too narrow in such crystals, and leave out excitons, which lower a real edge and so take back much of that error, or reverse it. In our two tests, that gap lay 0.3 and 0.4 eV above the measured edge of absorption.", "Coordinates of k are in the reciprocal axes of the conventional cell.", "The remaining notes are on the crystal's structure and ground state.", "In a crystal of molecules, the gap in r²SCAN+rVV10 was typically 35 to 45% narrower than by G₀W₀ in our tests."], "structure": {"cell": {"a": 7.39, "b": 8.146, "c": 8.993, "alpha": 73.06, "beta": 67.17, "gamma": 71.1}, "sites": [["C", "2i", 0.0237, 0.3992, 0.2223], ["C", "2i", 0.1132, 0.7117, 0.7685], ["C", "2i", 0.1897, 0.1076, 0.0569], ["C", "2i", 0.2225, 0.1687, 0.6489], ["C", "2i", 0.2315, 0.1691, 0.3843], ["C", "2i", 0.234, 0.2831, 0.2163], ["C", "2i", 0.3075, 0.5953, 0.7975], ["C", "2i", 0.4064, 0.6338, 0.2935], ["H", "2i", 0.0413, 0.537, 0.6714], ["H", "2i", 0.0385, 0.5028, 0.1122], ["H", "2i", 0.0739, 0.1413, 0.7168], ["H", "2i", 0.0991, 0.8736, 0.9227], ["H", "2i", 0.1558, 0.7926, 0.6445], ["H", "2i", 0.2518, 0.2549, 0.7043], ["H", "2i", 0.2851, 0.5698, 0.3765], ["H", "2i", 0.3384, 0.0454, 0.6441], ["H", "2i", 0.336, 0.3688, 0.1829], ["H", "2i", 0.3924, 0.7535, 0.3315], ["H", "2i", 0.4063, 0.6619, 0.1676], ["H", "2i", 0.4594, 0.1108, 0.0655], ["O", "2i", 0.2291, 0.2637, 0.4845], ["O", "2i", 0.2319, 0.0139, 0.4233], ["O", "2i", 0.2639, 0.9914, 0.9704], ["O", "2i", 0.3659, 0.6046, 0.9023], ["O", "2i", 0.4034, 0.4839, 0.6928], ["N", "2i", 0.0124, 0.8232, 0.8908], ["N", "2i", 0.3094, 0.175, 0.0935]], "relaxed_in": "r²SCAN+rVV10", "starting_structure": "a measured one from the Crystallography Open Database"}, "values": {"refractive_index_at_long_wavelengths": 1.59, "electronic_permittivity": 2.54, "refractive_index_at_589_nm": 1.61, "refractive_index_at_589_nm_by_polarisation": {"at 54° from b": 1.53, "at 27° from a": 1.6, "at 37° from b": 1.69}, "birefringence_at_long_wavelengths": 0.144, "birefringence_at_589_nm": 0.151, "abbe_number": 59, "onset_of_direct_absorption_at_1_per_μm_eV": 6.11, "onset_above_band_gap_eV": 0.13, "onset_of_direct_absorption_at_10_per_μm_eV": 7.51, "direct_absorption_at_589_nm_per_μm": 0, "efficiency_of_an_ideal_solar_cell_0.5_μm_thick_by_direct_absorption_percent": 0.0}, "ground_state": {"method": "r²SCAN+rVV10", "program": "dft", "energy_above_hull_meV_per_atom": 188, "magnetic_order": "none"}, "notes_on_the_results": {"notes": ["Every transition is moved up by 1.22 eV, which makes the least direct gap 6.01 eV, as in HSE06. The band gap in HSE06 is 5.97 eV, and without phonons nothing is absorbed between the two.", "The transition across r²SCAN+rVV10's least direct gap, at a point near k = (0.04, 0.32, 0.13), is forbidden or nearly so: its Kane energy 2|p|²/m is under 0.01 eV. The first transition at that point whose mean Kane energy is 1 eV or more lies 1.57 eV higher.", "Some polarisation reaches 1 per μm at 6.03 eV, and at 6.57 eV all of them do, a spread of 0.54 eV. The first polarisation lies at 13° from b and the last at 23° from a, 42° apart.", "Up to 13 eV, the mean ε₂, smoothed by 0.1 eV, has peaks of 2.9 at 8.1 eV and 1.3 at 9.2 eV.", "The remaining notes are on the crystal's structure and ground state.", "Its volume ends 6% smaller than in the measured structure from which it began. The calculation leaves out thermal and zero-point expansion."]}, "run_times": {"this_property": ["HSE06 single point with band energies (54 atoms, 12 k-points, bands at 7 k-points): 28 s on 16 vCPUs (AMD EPYC).", "r²SCAN+rVV10 single point with independent-particle optics (54 atoms, 36 k-points, 204 bands, k·p interpolation between the k-points): 30 s on 16 vCPUs (AMD EPYC).", "r²SCAN+rVV10 single point with independent-particle optics (54 atoms, 36 k-points, 1 k-point for the optics, 84 empty bands): 24 s on 16 vCPUs (AMD EPYC).", "Together these used 22 vCPU-minutes."]}}